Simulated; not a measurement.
{"material": "amorphous Si₇₃P₂₇ oxide", "family": "silicate glasses and oxynitrides", "design": {"base": "Si", "second": "P", "second_percent": 27, "third": null, "third_percent": 0, "fourth": null, "fourth_percent": 0, "nitrogen": 0}, "nominal_atomic_percent": {"O": 68.1, "P": 8.61, "Si": 23.29}, "method": "One cell of this glass, which learned potentials quenched from the melt and DFT then relaxed. One cell's values scatter about the glass's. Springs kept the hot anions from pairing. So fast a quench leaves more disorder than a real glass has, and the composition may really crystallise or unmix. VASP then calculated the cells in r²SCAN+rVV10 at one k-point, without spin. A cell counts as relaxed if no force is over 0.15 eV/Å. A learned potential proposes how the ions follow a strain or a field, and directions in which it slides are pinned. That can leave one cell's modulus a fifth too high. The moduli are Voigt's averages, an upper bound. Neighbours are counted within 1.32 times the cation's usual distance to its three nearest anions, and their means are over the cations. The mean bond length averages each kind of bond's median. The formation energy is from the elements' crystals and molecules, whose runs had their own cutoff and k-meshes, with no correction. The electrons' responses are plain r²SCAN's. The spectrum is of independent electrons on a finer mesh, with the empty bands raised by HSE06's shift. Tauc's line is fitted where α is 30,000 to 200,000 per cm, and no gap is given where it ends well below the cells' lowest transitions. The index is at 633 nm, from ε∞ in a finite field, with that spectrum's dispersion.", "check_against_measurements": {"summary": "Against measurements on dense films and bulk glasses of oxides and oxynitrides, this method's mean error, and its root-mean-square error in a change, were: density 1% low and 5% (45 cases); Young's modulus 18% low and 21% (29 cases); index 1% high and 3% (34 cases); dielectric constant κ 3% low and 37% (76 cases); Tauc gap 13% low and 23% (31 cases, and 1 with no value). Over amorphous materials of all sorts, they were 1% high and 2% for 50 bond lengths, and 1% high and 13% for 53 coordination numbers. No formation energy or thermal conductivity was compared.", "properties": {"density": {"bar": "met", "least_change_taken_as_resolved": "12%"}, "Young's modulus": {"bar": "missed, with an error in a change of 21% (23% among films), against a bar of 11% and 64% for predicting no change", "least_change_taken_as_resolved": "26%"}, "refractive index": {"bar": "missed, with an error in a change of 4.1% among films, against a bar of 3.5% and 19% for predicting no change", "least_change_taken_as_resolved": "7%"}, "dielectric constant κ": {"bar": "missed, with an error in a change of 37% (45% among films), against a bar of 15% and 90% for predicting no change", "least_change_taken_as_resolved": "57%"}, "Tauc gap": {"bar": "missed, with an error in a change of 23%, against a bar of 9% and 39% for predicting no change", "least_change_taken_as_resolved": "26%"}, "mean bond length": {"bar": "missed, with an error in a change of 2.7% among films, against a bar of 2% and 22% for predicting no change", "least_change_taken_as_resolved": "4%"}, "mean coordination number": {"bar": "missed, with an error in a change of 13% (15% among films), against a bar of 10% and 69% for predicting no change", "least_change_taken_as_resolved": "17%"}}}, "atoms_in_the_cell": {"O": 66, "P": 8, "Si": 23}, "density_g_per_cm3": 2.182, "youngs_modulus_gpa": 57.269, "mean_coordination": 4.032, "mean_bond_length_angstrom": 1.605, "formation_energy_ev_per_atom": -2.77, "static_dielectric_constant": 3.786, "refractive_index": 1.452, "tauc_gap_ev": 8.008, "bulk_modulus_gpa": 39.071, "shear_modulus_gpa": 22.803, "electronic_dielectric_constant": 2.086, "hse06_gap_between_levels_at_gamma_ev": 6.783, "failures": [], "structure_from_the_learned_potential": {"cubic_cell_side_angstrom": 11.403, "positions_angstrom": {"O": [[2.365, 7.859, 0.979], [9.628, 6.764, 10.314], [10.781, 4.978, 2.265], [8.302, 8.321, 6.799], [9.24, 7.349, 2.161], [9.861, 8.911, 8.917], [7.675, 6.826, 4.642], [6.886, 0.41, 2.315], [7.008, 10.846, 11.193], [6.953, 2.92, 5.897], [11.363, 5.406, 4.633], [5.138, 4.298, 1.426], [8.824, 1.223, 4.975], [9.522, 11.089, 6.862], [9.745, 8.984, 0.2], [1.03, 9.139, 5.029], [0.556, 8.171, 10.466], [9.158, 0.387, 1.014], [8.892, 4.502, 0.544], [7.556, 10.15, 8.709], [9.995, 8.14, 4.768], [3.23, 0.319, 9.798], [10.38, 10.761, 4.617], [5.488, 10.847, 6.786], [11.069, 1.973, 0.123], [6.083, 2.37, 3.527], [2.098, 10.662, 3.176], [6.18, 0.95, 9.243], [0.005, 4.311, 7.032], [6.282, 6.331, 2.372], [9.341, 3.193, 9.955], [8.256, 4.706, 3.108], [5.061, 6.531, 0.154], [3.028, 8.24, 3.543], [4.324, 2.989, 5.444], [6.99, 3.395, 9.304], [5.974, 4.828, 4.438], [7.077, 2.882, 0.346], [9.678, 2.624, 2.302], [9.458, 3.711, 5.367], [10.282, 0.858, 9.238], [5.102, 9.963, 9.652], [4.756, 2.842, 10.553], [1.242, 6.425, 2.847], [7.978, 9.541, 1.805], [4.754, 2.685, 7.948], [1.27, 10.222, 0.636], [9.578, 6.128, 6.365], [3.806, 6.088, 2.334], [8.9, 2.124, 7.405], [7.576, 7.591, 9.14], [3.322, 10.038, 7.877], [3.327, 0.787, 6.577], [0.03, 1.618, 6.999], [2.857, 9.196, 10.137], [1.496, 3.902, 3.237], [7.665, 7.638, 0.203], [3.47, 9.972, 5.457], [7.918, 10.247, 4.982], [7.465, 5.433, 10.295], [0.48, 2.951, 9.198], [11.294, 9.376, 2.692], [2.277, 3.057, 7.163], [0.067, 0.604, 2.234], [4.953, 1.684, 1.47], [4.674, 0.228, 3.563]], "P": [[4.042, 10.8, 6.635], [8.73, 8.33, 1.225], [3.605, 10.365, 9.419], [0.591, 5.041, 3.238], [5.084, 5.865, 1.449], [5.553, 1.086, 2.796], [9.03, 11.113, 5.327], [8.062, 6.786, 10.349]], "Si": [[2.613, 7.173, 2.416], [10.06, 1.021, 7.652], [9.354, 4.203, 2.025], [7.983, 3.79, 10.648], [10.995, 9.273, 4.29], [10.461, 4.87, 5.872], [3.687, 2.381, 6.803], [10.391, 8.246, 10.283], [6.47, 10.865, 9.663], [7.101, 5.689, 3.647], [7.749, 11.065, 1.186], [8.851, 7.375, 5.606], [2.437, 9.54, 4.298], [5.68, 2.491, 9.241], [10.647, 2.281, 10.015], [0.842, 10.61, 2.155], [8.5, 2.542, 5.908], [1.772, 8.878, 11.299], [5.479, 2.948, 0.575], [8.339, 8.824, 8.301], [5.781, 3.285, 4.847], [10.333, 1.426, 1.449], [0.738, 2.979, 7.595]]}}, "structure_relaxed_by_dft": {"cubic_cell_side_angstrom": 11.406, "positions_angstrom": {"O": [[2.367, 7.871, 0.982], [9.642, 6.774, 10.306], [10.792, 4.988, 2.245], [8.307, 8.322, 6.807], [9.252, 7.353, 2.184], [9.864, 8.932, 8.925], [7.673, 6.828, 4.647], [6.881, 0.401, 2.309], [7.026, 10.842, 11.194], [6.941, 2.901, 5.903], [11.34, 5.396, 4.613], [5.143, 4.305, 1.435], [8.82, 1.213, 4.983], [9.528, 11.078, 6.857], [9.759, 8.974, 0.212], [1.026, 9.147, 5.03], [0.568, 8.185, 10.462], [9.165, 0.385, 1.032], [8.881, 4.513, 0.542], [7.558, 10.169, 8.703], [9.997, 8.14, 4.774], [3.235, 0.337, 9.778], [10.364, 10.756, 4.607], [5.487, 10.852, 6.789], [11.066, 1.972, 0.123], [6.086, 2.35, 3.534], [2.101, 10.663, 3.179], [6.179, 0.961, 9.257], [11.406, 4.305, 7.02], [6.288, 6.329, 2.372], [9.339, 3.192, 9.956], [8.27, 4.714, 3.114], [5.089, 6.527, 0.151], [3.026, 8.241, 3.551], [4.318, 2.986, 5.442], [6.979, 3.407, 9.304], [5.982, 4.814, 4.43], [7.076, 2.882, 0.344], [9.682, 2.634, 2.302], [9.442, 3.704, 5.373], [10.28, 0.846, 9.244], [5.104, 9.981, 9.657], [4.749, 2.86, 10.557], [1.253, 6.416, 2.856], [7.991, 9.534, 1.803], [4.743, 2.676, 7.951], [1.269, 10.236, 0.633], [9.581, 6.128, 6.366], [3.82, 6.104, 2.322], [8.893, 2.105, 7.413], [7.586, 7.617, 9.161], [3.331, 10.044, 7.883], [3.33, 0.781, 6.574], [0.021, 1.611, 6.993], [2.866, 9.227, 10.148], [1.478, 3.893, 3.239], [7.69, 7.622, 0.216], [3.466, 9.979, 5.468], [7.908, 10.249, 4.996], [7.487, 5.443, 10.277], [0.47, 2.945, 9.193], [11.3, 9.38, 2.688], [2.268, 3.048, 7.16], [0.067, 0.61, 2.245], [4.962, 1.686, 1.473], [4.671, 0.218, 3.548]], "P": [[4.044, 10.801, 6.641], [8.745, 8.322, 1.237], [3.612, 10.383, 9.42], [0.585, 5.04, 3.23], [5.097, 5.87, 1.448], [5.556, 1.079, 2.792], [9.026, 11.107, 5.328], [8.078, 6.793, 10.351]], "Si": [[2.614, 7.176, 2.418], [10.06, 1.005, 7.656], [9.36, 4.214, 2.02], [7.98, 3.796, 10.643], [10.994, 9.271, 4.286], [10.451, 4.865, 5.864], [3.68, 2.375, 6.802], [10.406, 8.257, 10.284], [6.477, 10.878, 9.67], [7.107, 5.689, 3.649], [7.757, 11.06, 1.19], [8.851, 7.377, 5.61], [2.438, 9.546, 4.306], [5.672, 2.497, 9.244], [10.643, 2.275, 10.017], [0.844, 10.621, 2.155], [8.491, 2.53, 5.916], [1.779, 8.892, 11.302], [5.477, 2.955, 0.577], [8.342, 8.842, 8.303], [5.779, 3.275, 4.847], [10.338, 1.43, 1.456], [0.729, 2.973, 7.59]]}}, "run_times": ["melt and quench on the learned potential PET-MAD-S 1.6 (with VASP's single points, to correct its pressure), 6 runs (97 to 104 atoms): 3,441 to 6,828 s each on 4 vCPUs (AMD EPYC, Intel Xeon).", "r²SCAN+rVV10 relaxation in VASP, 6 runs (97 to 104 atoms): 239 to 1,671 s each on 16 vCPUs (AMD EPYC, Intel Xeon).", "r²SCAN response to a field in VASP, 4 runs (97 to 104 atoms): 677 to 2,007 s each on 16 vCPUs (AMD EPYC, Intel Xeon).", "r²SCAN+rVV10 force constants in VASP, 4 runs (97 to 104 atoms): 516 to 667 s each on 16 vCPUs (AMD EPYC, Intel Xeon).", "r²SCAN+rVV10 elastic constants in VASP, 6 runs (97 to 104 atoms): 818 to 1,326 s each on 16 vCPUs (AMD EPYC, Intel Xeon).", "HSE06 levels in VASP, 4 runs (97 to 104 atoms): 138 to 244 s each on 16 vCPUs (AMD EPYC, Intel Xeon).", "r²SCAN optical spectrum in VASP, 4 runs (97 to 104 atoms): 386 to 1,390 s each on 16 vCPUs (AMD EPYC).", "r²SCAN response to a field in VASP (again, by damped steps, as the Born charges had missed their sum rule) (97 atoms): 2,397 s on 16 vCPUs (AMD EPYC)."]}